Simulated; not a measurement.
{"formula": "Li4VN3", "space_group": "Ibca", "property": "relaxed structure and formation energy", "method": {"name": "r²SCAN", "program": "dft", "known_error": "On compounds other than oxides and halides in our tests, it missed measured formation enthalpies by 0.06 eV per atom and volumes by 1.6% on average. Its competing phases and elements may have used any of our builds. Put on one zero, their energies agreed within 0.13 meV per atom in nine of ten, but about one magnetic run in fifty ended in another state."}, "notes": ["A learned potential took the relaxation's first steps, and DFT finished it. No distortion of lower symmetry was looked for, except any that an order of spins or orbitals brings, so the crystal may be unstable against one.", "The hull is built from a list of measured and predicted phases of these elements, in the same method. Most of those were relaxed by a learned potential and then loosely by DFT, which in a few left the potential's cell as it was.", "In our tests the cohesive energies of 22 transition metals missed by 0.4 eV per atom on average, and a compound carries its elements' errors in proportion.", "A label such as Li1 counts that element's sites, in the structure's order.", "The formation energy is relative to bcc Li, bcc V and N₂ molecules.", "Our list of phases has no other structure of this formula, so none was compared.", "The gap in r²SCAN is typically 20 to 30% too narrow, by our tests."], "values": {"formation_energy_eV_per_atom": -0.991, "energy_above_hull_meV_per_atom": 0, "cohesive_energy_eV_per_atom": 4.16, "band_gap_eV": 2.26, "gap_is_direct": false, "least_direct_gap_eV": 2.39, "density_g_per_cm3": 2.67, "volume_Å3_per_atom": 9.39, "magnetic_order": "none", "dimensions_of_bonding": 3, "is_polar": false, "nearest_neighbours_Å": {"V–N": 1.76, "Li–N": 1.97}, "neighbours": {"Li1": "4 N (2 at 2.00 and 2 at 2.14 Å) [LiN₄ tetrahedron, angles 104 to 115°]", "Li2": "4 N (2 at 2.09 and 2 at 2.15 Å) [LiN₄, with angles of 84, 106, 108 and 133°]", "Li3": "4 N at 1.97 to 2.24 Å [LiN₄, with angles of 86 to 124°]", "V": "4 N (2 at 1.76 and 2 at 1.90 Å), 9 Li at 2.62 to 3.07 Å and 2 V at 3.24 Å [VN₄ tetrahedron, angles 105 to 114°]", "N1": "2 V at 1.90 Å and 4 Li (2 at 2.03 and 2 at 2.24 Å)", "N2": "1 V at 1.76 Å and 6 Li at 1.97 to 2.15 Å"}, "shortest_distances_of_other_pairs_Å": {"Li–Li": 2.31}, "lowest_mixture_of_other_formulas": [{"formula": "Li7VN4", "space_group": "Pa-3", "share_of_atoms": 0.75, "formation_energy_eV_per_atom": -0.921}, {"formula": "LiVN2", "space_group": "Pna2_1", "share_of_atoms": 0.25, "formation_energy_eV_per_atom": -1.018, "structure_is_from": "the Materials Project"}], "energy_above_that_mixture_meV_per_atom": -45}, "structure": {"cell": {"a": 4.781, "b": 9.319, "c": 13.487}, "sites": [["Li", "8c", 0.1109, 0, 0.25], ["Li", "8e", 0, 0.25, 0.2244], ["Li", "16f", 0.0384, 0.035, 0.0811], ["V", "8e", 0, 0.25, 0.419], ["N", "8d", 0.25, 0.356, 0], ["N", "16f", 0.1644, 0.1264, 0.8394]], "relaxed_in": "r²SCAN", "before_relaxation": {"source": "a guess, made by putting other elements into another crystal's structure, and relaxing or resizing it with learned potentials", "space_group": "Ibca", "cell": {"a": 4.777, "b": 9.314, "c": 13.53}, "sites": [["Li", "8c", 0.1086, 0, 0.25], ["Li", "8e", 0, 0.25, 0.2245], ["Li", "16f", 0.0362, 0.0358, 0.0814], ["V", "8e", 0, 0.25, 0.4187], ["N", "8d", 0.25, 0.3566, 0], ["N", "16f", 0.1663, 0.1262, 0.8389]]}}, "notes_on_the_results": {"notes": ["Through its 4 N, Li1 shares edges with 6 Li, and corners with 8 Li (Li–N–Li 95 to 122°) and 4 V. Through its 4 N, Li2 shares edges with 4 Li and 1 V, and corners with 12 Li (Li–N–Li 85 to 160°) and 2 V. Through its 4 N, Li3 shares edges with 4 Li and 1 V, and corners with 8 Li (Li–N–Li 84 to 160°) and 4 V. Through its 4 N, V shares edges with 3 Li, and corners with 14 Li and 2 V (V–N–V 117°).", "The relaxed crystal is itself among the listed phases, one built by analogy with a form of Li₄TaN₃.", "No moments survive from a start with parallel spins.", "The band gap is indirect, from a point near k = (0.36, 0.01, 0) to Γ. The least direct gap lies at Γ. Here k is in the reciprocal axes of the conventional cell."]}, "run_times": {"relaxation_and_ground_state": ["The learned potential PET-OMat, first guess at the structure, which DFT may not use (32 atoms): 13 s on 4 vCPUs (AMD EPYC).", "r²SCAN single point, 2 runs (32 atoms): 10 s (45 k-points, spin-polarised) and 12 s (135 k-points) on 16 vCPUs (Intel Xeon).", "r²SCAN relaxation (32 atoms, 45 k-points, 6 steps): 32 s on 16 vCPUs (Intel Xeon).", "r²SCAN single point with band energies, 2 runs (32 atoms, 45 k-points): 10 s (bands at 29 k-points) and 12 s (bands at 69 k-points) on 16 vCPUs (Intel Xeon).", "r²SCAN single point with band energies (32 atoms, 45 k-points, bands at 11 k-points): 9 s on 4 vCPUs (AMD EPYC).", "Together these used 22 vCPU-minutes."]}}